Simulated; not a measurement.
{"formula": "K8CaPo6", "space_group": "I-42m", "property": "electric field gradients and quadrupole couplings", "method": {"name": "r²SCAN+rVV10", "program": "dft", "known_error": "In our tests on 74 crystals, 83 quadrupole couplings of various elements lay typically 10% from the measured ones, and within 25% four times in five, though small ones can be far off."}, "notes": ["The gradients are for atoms at rest. Vzz is the tensor's principal value of largest size. A coupling is the size of eQVzz/h, for the isotope's tabulated quadrupole moment Q (Stone, IAEA, INDC(NDS)-0833, 2021). A site's number counts its element's sites in the structure's order.", "Spin–orbit coupling is left out, which can move the gradients at and beside Po. In our tests it moved some heavy elements' by next to nothing, and Bi's in Bi₂Se₃ by over half.", "We haven't compared a gradient at Po1 and Po2 with measurement, so the known error doesn't cover it.", "The remaining notes are on the crystal's structure and ground state.", "Nearly all the compounds of Po from which the hull is built are copies of like elements' compounds, so a missing competing phase is likelier than usual."], "caution": "Some of these results are doubtful; see the notes after them.", "structure": {"cell": {"a": 13.596, "c": 6.381}, "sites": [["K", "16j", 0.0886, 0.2754, 0.2627], ["Ca", "2a", 0, 0, 0], ["Po", "4c", 0, 0.5, 0], ["Po", "8i", 0.1482, 0.1482, 0.7709]], "relaxed_in": "r²SCAN+rVV10", "starting_structure": "a guess, made by putting other elements into another crystal's structure, with its cell estimated from like compounds, by learned potentials and a fit to DFT's volumes"}, "values": {"sites": {"K": {"Vzz_1e21_V_per_m2": 0.84, "asymmetry": 0.8, "Vzz_axis": "at 15° to its shortest bond (to K)", "isotope": "39K", "quadrupole_coupling_size_MHz": 1.23, "highest_NQR_line_MHz": 0.677}, "Ca": {"Vzz_1e21_V_per_m2": 2.16, "asymmetry": 0.0, "isotope": "43Ca", "quadrupole_coupling_size_MHz": 2.13, "highest_NQR_line_MHz": 0.456}, "Po1": {"Vzz_1e21_V_per_m2": 169, "asymmetry": 0.01}, "Po2": {"Vzz_1e21_V_per_m2": 4.28, "asymmetry": 0.71}}}, "ground_state": {"method": "r²SCAN+rVV10", "program": "dft", "energy_above_hull_meV_per_atom": 8, "magnetic_order": "none"}, "notes_on_the_results": {"notes": ["At Ca, Po1 and Po2, a coarser mesh of k-points may change the gradient by up to a quarter, or by 0.04 × 10²¹ V/m² where it is small.", "Where the asymmetry is near 1, Vzz's sign and axis say little.", "The remaining notes are on the crystal's structure and ground state.", "Spin–orbit coupling takes the ground state's density of states at the Fermi level from 0.35 to 0.00 per eV per atom."]}, "run_times": {"this_property": ["r²SCAN+rVV10 single point with electric field gradients, 2 runs (15 atoms): 37 s (160 k-points) and 57 s (320 k-points) on 16 vCPUs (Intel Xeon)."]}}